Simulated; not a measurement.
{"material": "Co(0001) on CoSi(001) (FeSi structure)", "family": "metal films on ceramics with which they would react", "design": {"metal": "Co(0001)", "substrate": "CoSi(001)"}, "method": "The DFT code. r²SCAN+rVV10 with PAW at 450 eV, with spin where the film is Fe, Co, Ni or Cr. A film of four planes (six for Ga, Sb and Bi) is strained to share a cell with the ceramic's slab, usually of up to 140 atoms. PET-MAD picks the best of 16 placings, and DFT relaxes the ceramic's upper half and the film's two nearest planes, with the rest of the film rigid. Barriers use the bulk's HSE06 band edges. Each material's crystal, surface energy and band edges were calculated once beforehand, and aren't among a design's timed runs.", "check_against_measurements": {"summary": "This method failed its check. On 45 pairs that would react, changes in the work of adhesion were 1.3 J/m² from those of liquid drops, mostly read at second hand, where 0.45 was allowed and predicting none gives 0.94. Under half of the large changes had the right sign. The drops' works were divided by 0.78, for temperature. A real drop lies on the products of its reaction, while this film lies on the unreacted crystal. The angle was not scored, and the height and any barrier are unchecked.", "properties": {}}, "no_result": "The electrons did not reach self-consistency.", "run_times": ["search of a film's placings with PET-MAD (120 atoms): 72 s on 16 vCPUs (AMD EPYC).", "a step, with no result: 6,285 s on 60 vCPUs (AMD EPYC).", "r²SCAN+rVV10 relaxation of a slab, 2 runs (56 to 64 atoms): 83 to 194 s each on 16 vCPUs (Intel Xeon)."]}